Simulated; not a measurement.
{"formula": "TlPd2S3", "space_group": "R-3m", "property": "refractive index and optical absorption", "method": {"name": "r²SCAN by independent particles, moved to HSE06's gap, without excitons, local fields, phonons or spin–orbit coupling", "program": "dft", "known_error": "In our tests on 54 crystals with direct gaps over 1.2 eV, it missed the refractive index measured below the gap by 3% on average, while Abbe numbers were about a quarter too high, and absorption near the edge was often only half the measured."}, "notes": ["If p, d or f levels of Tl form a band edge, spin–orbit coupling mixes them, which can brighten a weak or forbidden transition, though not one that parity forbids, and can shrink the spread between polarisations.", "The onsets share the error of HSE06's gap. In our tests on nine compounds of Pd, Pt or Ir without moments, none an oxide, fluoride or chloride, HSE06 missed the measured gap by 0.3 eV on average, either way.", "Coordinates of k are in the reciprocal axes of the conventional cell."], "caution": "The crystal's structure or ground state is in some doubt; see the notes after the results.", "values": {"refractive_index_at_long_wavelengths": 3.44, "electronic_permittivity": 11.8, "refractive_index_at_589_nm": 5.15, "refractive_index_at_589_nm_by_polarisation": {"across c": 5.38, "along c": 4.76}, "birefringence_at_long_wavelengths": 0.333, "birefringence_at_589_nm": 0.626, "abbe_number": null, "onset_of_direct_absorption_at_1_per_μm_eV": 1.69, "onset_above_band_gap_eV": 0.19, "onset_of_direct_absorption_at_10_per_μm_eV": 1.98, "direct_absorption_at_589_nm_per_μm": 34, "efficiency_of_an_ideal_solar_cell_0.5_μm_thick_by_direct_absorption_percent": 24.5}, "structure": {"cell": {"a": 7.014, "c": 18.62}, "sites": [["Tl", "6c", 0, 0, 0.2045], ["Pd", "3a", 0, 0, 0], ["Pd", "9e", 0.5, 0, 0], ["S", "18h", 0.164, 0.836, 0.6009]], "relaxed_in": "r²SCAN", "starting_structure": "a calculated one from the Alexandria database"}, "ground_state": {"method": "r²SCAN", "program": "dft", "energy_above_hull_meV_per_atom": 0, "magnetic_order": "none"}, "notes_on_the_results": {"notes": ["Every transition is moved up by 0.56 eV, which makes the least direct gap 1.67 eV, as in HSE06. The band gap in HSE06 is 1.50 eV, and without phonons nothing is absorbed between the two.", "The transition across r²SCAN's least direct gap, at the zone-boundary point k = (0, 0.5, 1), is weak: its Kane energy 2|p|²/m is 0.33 eV, as a mean over polarisations (0.13 across c and 0.73 along c). The first transition at that point whose mean Kane energy is 1 eV or more lies 0.33 eV higher.", "Some polarisation reaches 1 per μm at 1.67 eV, and at 1.79 eV all of them do, a spread of 0.12 eV. By axis, it is first reached at 1.79 eV across c and 1.67 eV along c.", "Up to 9 eV, the mean ε₂, smoothed by 0.1 eV, has a peak of 18 at 3.0 eV.", "Light of 589 nm lies above the direct gap, so the index there is the real part of a complex one, which we haven't tested and which can change fast with the wavelength. The mean index doesn't rise from 656 nm to 486, where it is 4.73 and 3.92, so it has no Abbe number.", "Sunlight (AM1.5G) offers 28.8 mA/cm² above the band gap of 1.50 eV, of which a film 500 nm thick on a mirror, with no reflection at its front, absorbs 22.2 by direct transitions. With only the radiative loss of a perfect absorber with that gap, a film's efficiency would be 24.5%.", "The remaining notes are on the crystal's structure and ground state.", "Without spin–orbit coupling, a narrow gap in r²SCAN of a compound of Sb, Te, Hg or Tl can be too wide as well as too narrow."]}, "run_times": {"this_property": ["HSE06 single point (12 atoms, 4×4×4 k-mesh): 13 s on 16 vCPUs (AMD EPYC).", "r²SCAN single point with independent-particle optics (12 atoms, 5×5×5 k-mesh, 137 bands, k·p interpolation between the k-points): 58 s on 4 vCPUs (Intel Xeon).", "r²SCAN single point with independent-particle optics (12 atoms, 5×5×5 k-mesh, 1 k-point for the optics, 38 empty bands): 22 s on 4 vCPUs (Intel Xeon).", "Together these used 8.8 vCPU-minutes."]}}